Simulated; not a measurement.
{"series": "Ions by the loss of NH2 from Hf(NH2)₄₋ₙ(NMe2)ₙ, in the gas", "what_changes": "the number of NH2 ligands that NMe2 replaces, n", "about": "These values are gathered from the members' own records, and the series may have further members that aren't given here. A pair of members is compared in the methods that have both. The methods disagree on it if two put it in opposite orders, each by more than any stated margin, and it's otherwise too close to tell if one is within that margin. Signs are counted likewise. A percentage is null where the mean size is within the margin. Agreement between methods doesn't show that they're right.", "quantities": [{"quantity": "the threshold at 0 K of dissociative attachment, with the electron on what is lost, in eV", "methods_and_checks": ["A threshold is the least energy that an electron has to bring for the parts at rest, with no barrier or resonance calculated, and a negative one means that the step gives out energy. Single points in PySCF, in a triple-zeta basis with diffuse functions (quadruple zeta for CCSD(T)), on ωB97X-D3(BJ) structures, with a shared spin–orbit shift and, unless the value is vertical, zero-point energy. A member may never have been made. Each ion has the lowest form that any start reached. Other isomers weren't searched for, and may lie lower. Thresholds of attachment aren't checked against measurements."], "members": [{"member": "e⁻ + Hf(NH2)4 → Hf(NH2)3 + NH2⁻", "ωB97M-V": 3.95, "PBE0-D3(BJ)": 3.87, "r²SCAN-D4": 3.81, "B2GP-PLYP-D3(BJ)": 3.95, "CCSD(T)": 3.82}, {"member": "e⁻ + Hf(NH2)3(NMe2) → Hf(NH2)2(NMe2) + NH2⁻", "ωB97M-V": 3.95, "PBE0-D3(BJ)": 3.86, "r²SCAN-D4": 3.81, "B2GP-PLYP-D3(BJ)": 3.93, "CCSD(T)": 3.82}, {"member": "e⁻ + Hf(NH2)2(NMe2)2 → Hf(NH2)(NMe2)2 + NH2⁻", "ωB97M-V": 3.98, "PBE0-D3(BJ)": 3.88, "r²SCAN-D4": 3.83, "B2GP-PLYP-D3(BJ)": 3.95}, {"member": "e⁻ + Hf(NH2)(NMe2)3 → Hf(NMe2)3 + NH2⁻", "ωB97M-V": 4.01, "PBE0-D3(BJ)": 3.93, "r²SCAN-D4": 3.87, "B2GP-PLYP-D3(BJ)": 3.98}], "agreement": {"margin": 0.05, "all methods": {"on_each_member's_sign": {"agree": 4, "disagree": 0}, "on_each_pair's_order": {"agree": 0, "disagree": 0, "too_close_to_tell": 6}}, "PBE0-D3(BJ) against ωB97M-V": {"on_each_member's_sign": {"agree": 4, "disagree": 0}, "on_each_pair's_order": {"agree": 2, "disagree": 0, "too_close_to_tell": 4}, "mean_difference": -0.0875, "mean_absolute_difference_as_percent_of_the_mean_size": 2.2, "mean_absolute_difference_in_changes_between_members_as_percent_of_their_mean_size": null}, "r²SCAN-D4 against ωB97M-V": {"on_each_member's_sign": {"agree": 4, "disagree": 0}, "on_each_pair's_order": {"agree": 2, "disagree": 0, "too_close_to_tell": 4}, "mean_difference": -0.142, "mean_absolute_difference_as_percent_of_the_mean_size": 3.6, "mean_absolute_difference_in_changes_between_members_as_percent_of_their_mean_size": null}, "B2GP-PLYP-D3(BJ) against ωB97M-V": {"on_each_member's_sign": {"agree": 4, "disagree": 0}, "on_each_pair's_order": {"agree": 0, "disagree": 0, "too_close_to_tell": 6}, "mean_difference": -0.02, "mean_absolute_difference_as_percent_of_the_mean_size": 0.5, "mean_absolute_difference_in_changes_between_members_as_percent_of_their_mean_size": null}, "CCSD(T) against ωB97M-V": {"on_each_member's_sign": {"agree": 2, "disagree": 0}, "on_each_pair's_order": {"agree": 0, "disagree": 0, "too_close_to_tell": 1}, "mean_difference": -0.13, "mean_absolute_difference_as_percent_of_the_mean_size": 3.3, "mean_absolute_difference_in_changes_between_members_as_percent_of_their_mean_size": null}}}, {"quantity": "the threshold at 0 K of dissociative ionisation, in eV", "methods_and_checks": ["A threshold is the least energy that an electron has to bring for the parts at rest, with no barrier or resonance calculated, and a negative one means that the step gives out energy. Single points in PySCF, in a triple-zeta basis with diffuse functions (quadruple zeta for CCSD(T)), on ωB97X-D3(BJ) structures, with a shared spin–orbit shift and, unless the value is vertical, zero-point energy. A member may never have been made. Each ion has the lowest form that any start reached. Other isomers weren't searched for, and may lie lower. The check that follows covers only the members that are marked as within it. On 16 measured thresholds of dissociative ionisation (of halomethanes, three hydrides and three carbonyls), ωB97M-V is off by a mean of 0.25 eV (2.1%), which passes the limit of 3% that was set beforehand, as do its trends."], "members": [{"member": "e⁻ + Hf(NH2)4 → Hf(NH2)3⁺ + NH2 + 2 e⁻", "ωB97M-V": 10.39, "PBE0-D3(BJ)": 10.21, "r²SCAN-D4": 10.18, "B2GP-PLYP-D3(BJ)": 10.37, "CCSD(T)": 10.4}, {"member": "e⁻ + Hf(NH2)3(NMe2) → Hf(NH2)2(NMe2)⁺ + NH2 + 2 e⁻", "ωB97M-V": 10.19, "PBE0-D3(BJ)": 10.0, "r²SCAN-D4": 9.98, "B2GP-PLYP-D3(BJ)": 10.13, "CCSD(T)": 10.18}, {"member": "e⁻ + Hf(NH2)2(NMe2)2 → Hf(NH2)(NMe2)2⁺ + NH2 + 2 e⁻", "ωB97M-V": 10.06, "PBE0-D3(BJ)": 9.85, "r²SCAN-D4": 9.83, "B2GP-PLYP-D3(BJ)": 9.96}, {"member": "e⁻ + Hf(NH2)(NMe2)3 → Hf(NMe2)3⁺ + NH2 + 2 e⁻", "ωB97M-V": 9.92, "PBE0-D3(BJ)": 9.71, "r²SCAN-D4": 9.65, "B2GP-PLYP-D3(BJ)": 9.8}], "agreement": {"margin": 0.05, "all methods": {"on_each_member's_sign": {"agree": 4, "disagree": 0}, "on_each_pair's_order": {"agree": 6, "disagree": 0}}, "PBE0-D3(BJ) against ωB97M-V": {"on_each_member's_sign": {"agree": 4, "disagree": 0}, "on_each_pair's_order": {"agree": 6, "disagree": 0}, "mean_difference": -0.197, "mean_absolute_difference_as_percent_of_the_mean_size": 1.9, "mean_absolute_difference_in_changes_between_members_as_percent_of_their_mean_size": 7.1}, "r²SCAN-D4 against ωB97M-V": {"on_each_member's_sign": {"agree": 4, "disagree": 0}, "on_each_pair's_order": {"agree": 6, "disagree": 0}, "mean_difference": -0.23, "mean_absolute_difference_as_percent_of_the_mean_size": 2.3, "mean_absolute_difference_in_changes_between_members_as_percent_of_their_mean_size": 13.0}, "B2GP-PLYP-D3(BJ) against ωB97M-V": {"on_each_member's_sign": {"agree": 4, "disagree": 0}, "on_each_pair's_order": {"agree": 6, "disagree": 0}, "mean_difference": -0.075, "mean_absolute_difference_as_percent_of_the_mean_size": 0.7, "mean_absolute_difference_in_changes_between_members_as_percent_of_their_mean_size": 22.1}, "CCSD(T) against ωB97M-V": {"on_each_member's_sign": {"agree": 2, "disagree": 0}, "on_each_pair's_order": {"agree": 1, "disagree": 0}, "mean_difference": 0.0, "mean_absolute_difference_as_percent_of_the_mean_size": 0.1, "mean_absolute_difference_in_changes_between_members_as_percent_of_their_mean_size": 10.0}}}, {"quantity": "the threshold at 0 K of dissociative attachment, with the electron on what remains, in eV", "methods_and_checks": ["A threshold is the least energy that an electron has to bring for the parts at rest, with no barrier or resonance calculated, and a negative one means that the step gives out energy. Single points in PySCF, in a triple-zeta basis with diffuse functions (quadruple zeta for CCSD(T)), on ωB97X-D3(BJ) structures, with a shared spin–orbit shift and, unless the value is vertical, zero-point energy. A member may never have been made. Each ion has the lowest form that any start reached. Other isomers weren't searched for, and may lie lower. Thresholds of attachment aren't checked against measurements."], "members": [{"member": "e⁻ + Hf(NH2)4 → Hf(NH2)3⁻ + NH2", "ωB97M-V": 4.42, "PBE0-D3(BJ)": 4.26, "r²SCAN-D4": 4.26, "B2GP-PLYP-D3(BJ)": 4.28, "CCSD(T)": 4.12}, {"member": "e⁻ + Hf(NH2)3(NMe2) → Hf(NH2)2(NMe2)⁻ + NH2", "ωB97M-V": 4.42, "PBE0-D3(BJ)": 4.25, "r²SCAN-D4": 4.24, "B2GP-PLYP-D3(BJ)": 4.28, "CCSD(T)": 4.12}, {"member": "e⁻ + Hf(NH2)2(NMe2)2 → Hf(NH2)(NMe2)2⁻ + NH2", "ωB97M-V": 4.48, "PBE0-D3(BJ)": 4.32, "r²SCAN-D4": 4.3, "B2GP-PLYP-D3(BJ)": 4.34}, {"member": "e⁻ + Hf(NH2)(NMe2)3 → Hf(NMe2)3⁻ + NH2", "ωB97M-V": 4.57, "PBE0-D3(BJ)": 4.37, "r²SCAN-D4": 4.32, "B2GP-PLYP-D3(BJ)": 4.42}], "agreement": {"margin": 0.05, "all methods": {"on_each_member's_sign": {"agree": 4, "disagree": 0}, "on_each_pair's_order": {"agree": 3, "disagree": 0, "too_close_to_tell": 3}}, "PBE0-D3(BJ) against ωB97M-V": {"on_each_member's_sign": {"agree": 4, "disagree": 0}, "on_each_pair's_order": {"agree": 4, "disagree": 0, "too_close_to_tell": 2}, "mean_difference": -0.173, "mean_absolute_difference_as_percent_of_the_mean_size": 3.9, "mean_absolute_difference_in_changes_between_members_as_percent_of_their_mean_size": 25.5}, "r²SCAN-D4 against ωB97M-V": {"on_each_member's_sign": {"agree": 4, "disagree": 0}, "on_each_pair's_order": {"agree": 3, "disagree": 0, "too_close_to_tell": 3}, "mean_difference": -0.193, "mean_absolute_difference_as_percent_of_the_mean_size": 4.3, "mean_absolute_difference_in_changes_between_members_as_percent_of_their_mean_size": 52.9}, "B2GP-PLYP-D3(BJ) against ωB97M-V": {"on_each_member's_sign": {"agree": 4, "disagree": 0}, "on_each_pair's_order": {"agree": 5, "disagree": 0, "too_close_to_tell": 1}, "mean_difference": -0.143, "mean_absolute_difference_as_percent_of_the_mean_size": 3.2, "mean_absolute_difference_in_changes_between_members_as_percent_of_their_mean_size": 5.9}, "CCSD(T) against ωB97M-V": {"on_each_member's_sign": {"agree": 2, "disagree": 0}, "on_each_pair's_order": {"agree": 0, "disagree": 0, "too_close_to_tell": 1}, "mean_difference": -0.3, "mean_absolute_difference_as_percent_of_the_mean_size": 6.8, "mean_absolute_difference_in_changes_between_members_as_percent_of_their_mean_size": null}}}]}